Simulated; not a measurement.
{"formula": "BaPtO2", "space_group": "Cmcm", "property": "orbital make-up of the electronic states", "method": {"name": "r²SCAN, with Löwdin's projections of the states", "program": "our DFT code", "known_error": "In our tests on 61 crystals, our DFT code and VASP agreed within 0.05 eV on a centre and 1 point on a share nine times in ten, but another choice of orbitals often changes a share by 10 to 60% of itself, and typically moves a centre by 0.1 eV, or by 0.3 for an early metal's d and 0.7 for a metal's p."}, "notes": ["Our DFT code projects the states on free atoms' orbitals, made orthogonal by Löwdin's method, and our own script averages over energy, so counts and shares are approximate.", "A shell's centre is the mean energy of the middle 80% of its filled states, over all its element's atoms, and its marks are the means around their 10% and 90% points. Its count includes its share of the bonds, so a formally empty shell has one too.", "What a shell has below the lowest energy that is counted, as in the 2s bands of N, O and F, is left out, so its count can be short.", "Energies are from the valence-band top, and states are counted down to −12 eV, or −17 for Ba 5p. A shell may have gaps between its marks, so its centre is a mean and needn't be a level. Weight in a distant band can pull a mark far out, and the centre too.", "The shares of the highest filled and the lowest empty state are means over any states that are degenerate with them. Those within 0.3 eV can differ, since a flatter band nearby can outweigh that state.", "The rest of the states lies in shells that aren't named, such as most elements' outer s, or in no orbital, as between the atoms. Most metals' empty p shells aren't projected on, so their neighbours' counts and shares take in part of that weight.", "The empty d shell of Ba is projected on for the shares, and not for the counts.", "The d shell of Ba is wide enough to take in part of the neighbours' states, so its weight in the filled states can be too high.", "These states are calculated without spin–orbit coupling, which would split Ba 5p and Pt 5d."], "caution": "The crystal's structure or ground state is in some doubt; see the notes after the results.", "values": {"filled_shells": {"Ba 5p": {"electrons_per_atom": 5.9, "centre_eV": -13.17, "lower_mark_eV": -13.5, "upper_mark_eV": -12.2}, "Pt 5d": {"electrons_per_atom": 8.4, "centre_eV": -3.48, "lower_mark_eV": -6.7, "upper_mark_eV": -1.1}, "O 2p": {"electrons_per_atom": 5.0, "centre_eV": -4.5, "lower_mark_eV": -6.8, "upper_mark_eV": -1.6}}, "shares_within_0.3_eV_of_the_valence_band_top_percent": {"Pt 5d": 79, "O 2p": 14, "Ba 5d": 3, "the rest": 4}, "shares_within_0.3_eV_of_the_conduction_band_bottom_percent": {"Ba 5d": 68, "O 2p": 6, "Pt 5d": 5, "the rest": 20}, "shares_of_the_highest_filled_state_percent": {"Pt 5d": 79, "O 2p": 15, "the rest": 5}, "shares_of_the_lowest_empty_state_percent": {"Ba 5d": 84, "O 2p": 5, "the rest": 11}}, "structure": {"cell": {"a": 5.78, "b": 9.085, "c": 5.567}, "sites": [["Ba", "4c", 0, 0.345, 0.25], ["Pt", "4a", 0, 0, 0], ["O", "8g", 0.2272, 0.0816, 0.25]], "relaxed_in": "r²SCAN", "starting_structure": "a calculated one from the Alexandria database"}, "ground_state": {"method": "r²SCAN", "program": "our DFT code", "energy_above_hull_meV_per_atom": 75, "magnetic_order": "none"}, "notes_on_the_results": {"notes": ["The highest energy at which Ba 5p holds most of the states is −12.53 eV, and the next band begins 4.60 eV above that.", "The remaining notes are on the crystal's structure and ground state.", "Another structure of this formula, one from our own calculations in space group Cmcm too but with its atoms arranged differently, lies 29 meV per atom below the crystal.", "In our tests on compounds of Rh, Ir, Pd, Pt or Au with oxygen or a halogen, so narrow a gap in r²SCAN was typically 45 to 65% narrower than HSE06's, which may itself be too wide."]}, "run_times": {"this_property": ["Our DFT code, r²SCAN single point with density of states, 2 runs (8 atoms, 5×5×5 k-mesh, 1,440-point k-mesh for the density of states): 12 s each on 16 vCPUs (AMD EPYC).", "Of these, the runs added for the analysis of the shells (methods run: r²SCAN) used 3.2 vCPU-minutes.", "Of these, the runs added for the analysis of the band edges (methods run: r²SCAN) used 3.2 vCPU-minutes.", "A calculation may also rest on runs that weren't added for it."]}}